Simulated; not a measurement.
{"formula": "MgO", "space_group": "Fm-3m", "property": "point defect", "of": {"defect": "Ni on Mg's site"}, "method": {"name": "HSE06 supercell at one k-point, with the atoms relaxed from where r²SCAN left them after a search in PBEsol, and corrected for its size", "program": "VASP 6.6.1, with our DFT code for the band gap and the permittivities, and pydefect 0.10.1 for the correction", "known_error": "Twelve levels of V to Ni in five semiconductors, none an oxide or halide, lay 0.2 eV too near the valence band on average and up to 0.75; those tests had no relaxation in the hybrid. This method failed a later check on 3d metals on a host atom's site, though it would have passed without the cases in Ge. It missed 10 of 29 measured levels, and we allowed at most a fifth. With each missed one put at a band edge, it was off by 22% of the gap on average, and a guess of mid-gap by 22%. That leaves out 16 more, which it hadn't settled or hadn't been run for. Of the 14 in hosts other than Ge it missed 1, and was off by 9%, against that guess's 22%."}, "notes": ["An electron that might trap itself beside it wasn't sought. Only the nearest neighbours are listed, so longer bonds may be left out.", "The remaining notes are on the crystal's structure and ground state.", "The gap in r²SCAN is typically 20 to 30% too narrow, by our tests."], "caution": "Some of these results are doubtful; see the notes after them.", "structure": {"cell": {"a": 4.204}, "sites": [["Mg", "4a", 0, 0, 0], ["O", "4b", 0.5, 0.5, 0.5]], "relaxed_in": "r²SCAN", "starting_structure": "a measured one from the Crystallography Open Database"}, "values": {"stable_charges": null, "transition_levels": null}, "ground_state": {"method": "r²SCAN", "program": "our DFT code", "energy_above_hull_meV_per_atom": 0, "magnetic_order": "none"}, "notes_on_the_results": {"notes": ["Charges from +2 to −2 were calculated, in a supercell of 78 atoms whose images lie 9.9 Å apart. There, at one mean-value k-point, away from Γ, VASP relaxed 22 defect structures with PBEsol, and then, with r²SCAN, the best at each charge that the defect held. A relaxation stops, often at its first step in the second functional, once it is predicted to gain under 4 meV more in the first or 8 meV in the second, and that gain is counted. One that runs out of steps may have up to 50 meV left. The size correction (after Kumagai and Oba) uses a static permittivity of 9.8.", "The defect's levels aren't settled, since at a charge of −2 a run didn't finish or didn't settle. The study goes on without counting those runs of the defect, so none of the numbers below is settled.", "VASP then relaxed the perfect cell and five of the defect's structures in HSE06, on the same lattice. The perfect cell's atoms hardly moved. The valence-band top is the perfect cell's highest level, moved by r²SCAN's step from its k-point to the true top, and the gap of 6.5 eV is HSE06's by our DFT code.", "As the Fermi level rises through the gap, the defect's charge goes from +2 to +1, then 0, then −1. (+2/+1) lies 0.47 eV above the valence-band top and 6.07 eV below the conduction-band bottom. (+1/0) lies 0.94 eV above the valence-band top and 5.60 eV below the conduction-band bottom. (0/−1) lies 5.51 eV above the valence-band top and 1.03 eV below the conduction-band bottom.", "Counting from the valence-band top, the study from r²SCAN's energies, in the same gap, has (+2/+1) at 1.01 eV; (+1/0) at 1.48 eV; (0/−1) at 5.67 eV.", "At a charge of 0, with two unpaired electrons and 86% of the atoms' spin on one Ni, it has 6 O at 2.11 Å, where Mg had 6 O at 2.10 Å. At a charge of −1, with one unpaired electron and 93% of the atoms' spin on one Ni, it has 6 O at 2.16 to 2.26 Å, where Mg had 6 O at 2.10 Å. At a charge of +1, with one unpaired electron and 76% of the atoms' spin on one Ni, it has 6 O at 1.93 to 2.12 Å, where Mg had 6 O at 2.10 Å. At a charge of +2, it has 6 O at 1.91 Å, where Mg had 6 O at 2.10 Å.", "The defect's own relaxation in HSE06 gained 0.02 eV at +2, 0.01 eV at +1, 0.01 eV at 0, 0.01 eV at −1 and 0.01 eV at −2.", "At a charge of −1 the defect can capture a hole from the valence-band top, which frees 5.51 eV. Its luminescence isn't settled, since its levels aren't, so these numbers are only for information. The atoms then move, by 1.4 amu^½ Å in mass-weighted distance, and give 1.40 eV to phonons, so the emission peaks at 4.11 eV. Of that relaxation, 0.54 eV is the correction for the cell's size, mostly for the ions' polarisation beyond it. The motion and its forces are only those within the cell. By the forces that set off that motion, the phonons' mean energy is 73 meV, and so the Huang–Rhys factor is 19. That makes the band 0.75 eV wide at half its height in the cold, and 0.80 eV at 300 K. The two states' parabolas cross 3.0 eV up, which is the classical barrier to capture without light. Any error in HSE06's gap passes into these energies.", "At a charge of −2 at least one starting structure didn't settle, or rearranged the whole cell, and is left out. Where Ni has a partly filled d or f shell, its levels are less sure, since its starting structures and spins come from semilocal functionals, and a hybrid too can misplace such a shell.", "No functional gave this defect settled charges or levels, so there are none to compare.", "Across a series of dopants on Mg's site in this crystal, r²SCAN and HSE06 mostly agree on the trend of the levels that both give as values. Among 6 dopants, 26 pairs of those levels have the same charges and lie at least 5% of the gap apart in some functional, and both put 25 of these pairs in the same order. That leaves out any level that one of them doesn't settle, on which they may agree less. On whether a dopant can turn positive, negative, both or neither anywhere in the gap, they agree for 7 of the 9 whose stable charges both give. DD-RSH-CAM has too few of those levels to be compared.", "The remaining notes are on the crystal's structure and ground state.", "Learned potentials relaxed some other structures of this formula and put them higher, and DFT didn't calculate them, so one may still be lower."]}, "run_times": {"this_property": ["Our DFT code, r²SCAN single point (2 atoms, 8×8×8 k-mesh): 4 s on 4 vCPUs (Intel Xeon).", "Our DFT code, HSE06 single point (2 atoms, 7×7×7 k-mesh): 2 s on 16 vCPUs (Intel Xeon).", "Our DFT code, r²SCAN single point with band energies (2 atoms, 10×10×10 k-mesh, bands at 4 k-points): 6 s on 4 vCPUs (Intel Xeon).", "Our DFT code, r²SCAN DFPT Γ-point phonons, permittivity and Born charges with their ground state (2 atoms, 8×8×8 k-mesh, further k-points of its own for the field's response): 7 s on 4 vCPUs (Intel Xeon).", "pydefect, finite-size charge corrections, 25 runs: 2 to 4 s each on 4 vCPUs, summing to 54 s.", "Its runs, timed or not, include those on the perfect crystal, and the semilocal search for the defect's structures."]}}